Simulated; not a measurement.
{"series": "Sharp joins with W-terminated W5Si3(110)", "what_changes": "the other conductor, and with it the match of the lattices", "about": "These values are gathered from the members' own records, and the series may have further members that aren't given here. A pair of members is compared in the methods that have both. The methods disagree on it if two put it in opposite orders, each by more than any stated margin, and it's otherwise too close to tell if one is within that margin. Signs are counted likewise. A percentage is null where the mean size is within the margin. Agreement between methods doesn't show that they're right.", "quantities": [{"quantity": "the specific resistance at 300 K, in fΩ m²", "methods_and_checks": ["Landauer transmission at zero bias between perfect leads, by plane-wave DFT, with every method on one structure. The value is 1/G − (1/G₁ + 1/G₂)/2, where G₁ and G₂ are the ballistic conductances of the two leads alone. This method missed its lab check. On sharp joins of 27 pairs of elemental metals, the main method differed from the resistances measured in cold, mostly sputtered multilayers by a factor of 1.8 on average, with 16 too high, and several off by over threefold. A magnet counted by a quarter of the sum of its two spins' resistances. Without the 4 pairs that mix most in those samples the mean factor was 1.6. Where two pairs' measurements differ by over 75%, it ordered them rightly 83% of the time. Through a layer of h-BN it was many orders of magnitude under the one measurement, whose transferred sheet may not have been in clean contact. We found no usable measurement for a conducting liner, a residue or a compound's join."], "members": [{"member": "Cu(111)", "note": "12:2 cells of Cu:W5Si3, with their closest rows 0° apart and strains of up to 1.8%. In r²SCAN, PBEsol and PBEsol+SOC: a crystal's potential in the slab strays from its bulk's by over 0.15 eV somewhere, so the slab may be too short.", "r²SCAN": 2.59, "PBEsol": 2.56, "LAK": 2.65, "PBEsol+SOC": 2.49}, {"member": "Mo(110)", "note": "18:4 cells of Mo:W5Si3, with their closest rows 7° apart and strains of up to 2.3%. The given form has 16 atoms added to the upper W5Si3's perfect face. That takes diffusion, so a real interface needn't reach it. The upper W5Si3 is W-terminated as cut and when bare, but here its first layer is 6 Si + 12 W. In r²SCAN, PBEsol and PBEsol+SOC: a crystal's potential in the slab strays from its bulk's by over 0.15 eV somewhere, so the slab may be too short.", "r²SCAN": 3.17, "PBEsol": 3.0, "LAK": 3.29, "PBEsol+SOC": 2.99}, {"member": "Ru(0001)", "note": "16:3 cells of Ru:W5Si3, with their closest rows 9° apart and strains of up to 0.9%. The first layers of the lower Ru and the upper W5Si3 interlock, with mean heights under 0.5 Å apart, so that interface has one mixed layer. In LAK: a crystal's potential in the slab strays from its bulk's by over 0.15 eV somewhere, so the slab may be too short. Other forms, in r²SCAN: 2.24 (0.01 J/m² higher).", "r²SCAN": 2.26, "PBEsol": 2.24, "LAK": 2.3, "PBEsol+SOC": 2.3}], "agreement": {"margin": 0.02, "all methods": {"on_each_member's_sign": {"agree": 3, "disagree": 0}, "on_each_pair's_order": {"agree": 3, "disagree": 0}}, "PBEsol against r²SCAN": {"on_each_member's_sign": {"agree": 3, "disagree": 0}, "on_each_pair's_order": {"agree": 3, "disagree": 0}, "mean_difference": -0.0733, "mean_absolute_difference_as_percent_of_the_mean_size": 2.7, "mean_absolute_difference_in_changes_between_members_as_percent_of_their_mean_size": 16.5}, "LAK against r²SCAN": {"on_each_member's_sign": {"agree": 3, "disagree": 0}, "on_each_pair's_order": {"agree": 3, "disagree": 0}, "mean_difference": 0.0733, "mean_absolute_difference_as_percent_of_the_mean_size": 2.7, "mean_absolute_difference_in_changes_between_members_as_percent_of_their_mean_size": 8.8}, "PBEsol+SOC against r²SCAN": {"on_each_member's_sign": {"agree": 3, "disagree": 0}, "on_each_pair's_order": {"agree": 3, "disagree": 0}, "mean_difference": -0.08, "mean_absolute_difference_as_percent_of_the_mean_size": 4.0, "mean_absolute_difference_in_changes_between_members_as_percent_of_their_mean_size": 24.2}}}, {"quantity": "the work of adhesion (the least, where several interfaces were parted), in J/m²", "methods_and_checks": ["Plane-wave DFT, at 0 K, with the other methods as single points. Works of adhesion missed our lab check, on 12 similar pairs, nearly all with Cu. Clean cells at 0 K differed from the measurements, most of which were made hot, by 99% of their size on average (10 too high)."], "members": [{"member": "Cu(111)", "note": "12:2 cells of Cu:W5Si3, with their closest rows 0° apart and strains of up to 1.8%.", "r²SCAN": 3.58, "PBEsol": 3.81, "RPBE": 2.86}, {"member": "Mo(110)", "note": "18:4 cells of Mo:W5Si3, with their closest rows 7° apart and strains of up to 2.3%. The given form has 16 atoms added to the upper W5Si3's perfect face. That takes diffusion, so a real interface needn't reach it. The upper W5Si3 is W-terminated as cut and when bare, but here its first layer is 6 Si + 12 W.", "r²SCAN": 4.9, "PBEsol": 5.15, "RPBE": 4.29}, {"member": "Ru(0001)", "note": "16:3 cells of Ru:W5Si3, with their closest rows 9° apart and strains of up to 0.9%. The first layers of the lower Ru and the upper W5Si3 interlock, with mean heights under 0.5 Å apart, so that interface has one mixed layer.", "r²SCAN": 5.35, "PBEsol": 5.69, "RPBE": 4.66}], "agreement": {"margin": 0.05, "all methods": {"on_each_member's_sign": {"agree": 3, "disagree": 0}, "on_each_pair's_order": {"agree": 3, "disagree": 0}}, "PBEsol against r²SCAN": {"on_each_member's_sign": {"agree": 3, "disagree": 0}, "on_each_pair's_order": {"agree": 3, "disagree": 0}, "mean_difference": 0.273, "mean_absolute_difference_as_percent_of_the_mean_size": 5.9, "mean_absolute_difference_in_changes_between_members_as_percent_of_their_mean_size": 6.2}, "RPBE against r²SCAN": {"on_each_member's_sign": {"agree": 3, "disagree": 0}, "on_each_pair's_order": {"agree": 3, "disagree": 0}, "mean_difference": -0.673, "mean_absolute_difference_as_percent_of_the_mean_size": 14.6, "mean_absolute_difference_in_changes_between_members_as_percent_of_their_mean_size": 6.2}}}]}